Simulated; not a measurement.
{"title": "HF adding across the Si–N back bond (to *NH) of (*N)₂(*NH)SiF, on β-Si₃N₄(0001) with 6.0 NH₂ and 6.0 NH per nm² (strained by +4%)", "sort": "addition across a back bond", "process": "chemical etching, by neutral molecules or atoms in a vacuum, with no ions, light or solvent", "equation": "(*N)₂(*NH)SiF + HF(g) → (*N)₂SiF₂···*NH₂", "notation": "A star marks an atom that is bound to the rest of the solid, a dot a dangling bond, and (g) one molecule or atom in the gas.", "surface": "β-Si₃N₄(0001) with 6.0 NH₂ and 6.0 NH per nm². The slab was stretched by 4% along both directions of its plane, and its held atoms kept their heights. On the reacting Si atom, F took the place of NH₂.", "molecules": ["HF, hydrogen fluoride"], "series": [{"series": "A molecule breaks one of a surface atom's bonds (the proton's relay: none; the surface: β-Si₃N₄(0001) with 6.0 NH₂ and 6.0 NH per nm²; the site: 1; the bond: to *NH (a back bond); the atom's end groups: F; the atom's bonds to the solid: 3; the strain, in %: 4)", "what_changes": "the etchant", "here": "HF"}, {"series": "A molecule breaks one of a surface atom's bonds (the etchant: HF; the surface: β-Si₃N₄(0001) with 6.0 NH₂ and 6.0 NH per nm²; the site: 1; the bond: to *NH (a back bond); the atom's end groups: F; the atom's bonds to the solid: 3; the strain, in %: 4)", "what_changes": "the proton's relay", "here": "none"}, {"series": "A molecule breaks one of a surface atom's bonds (the etchant: HF; the proton's relay: none; the surface: β-Si₃N₄(0001) with 6.0 NH₂ and 6.0 NH per nm²; the site: 1; the bond: to *NH (a back bond); the atom's end groups: F; the atom's bonds to the solid: 3)", "what_changes": "the strain, in %", "here": "4"}], "method": {"slab": "The slab was cut from the bulk crystal, with five atomic planes. Its lowest layers are held at the bulk's places, and their cut bonds are capped with H. Its top was annealed with the learned potential PET-MAD-S 1.6, and r²SCAN+rVV10 then chose among several forms. For this record DFT relaxed all but the 60 held atoms of the slab's 157 (Si₄₅N₆₈H₄₃F), in a periodic cell of 13.68 by 13.68 Å at 120° (1.62 nm²) that is 25 Å high. The cell's sides and the held atoms' places were set beforehand, with our DFT code, another plane-wave PAW code.", "dft": "Plane-wave PAW DFT in VASP 6.6.1, with a cutoff of 500 eV, the Γ point alone, Gaussian smearing of 0.01 eV and a dipole correction. Each gas is one molecule in a box, at the same cutoff. The PAW datasets are VASP's F_GW_new, H_GW, N_GW_new and Si, whose projectors are applied in real space on slabs. Structures were converged on r²SCAN+rVV10's own forces, to 0.03 eV/Å unless a doubt says otherwise, by our optimiser, in which a learned potential only chooses the next point. Each energy is then a single point from a fresh start, with its total moment held at a whole number. Where a closed shell on a slab had orbitals that polarise easily, or a narrow gap, a start with opposed moments was tried too, and a triplet if that won, if the gap was narrow or, in r²SCAN+rVV10, if one atom had filled and empty levels close together. A molecule with a small gap was tried at other total moments. Other methods began from r²SCAN+rVV10's moments, and on a slab kept an open shell's total. The lowest state is given, and that search can miss a lower one. The values in HSE06-D3(BJ), rev-vdW-DF2 and RPBE are such single points on r²SCAN+rVV10's structures, and not those methods' own minima or saddles. RPBE has no dispersion term, so can put a state that dispersion binds, as it does a large adsorbed molecule, far too high. Short launches in RPBE start each run, seed its spins, and print the charges of r²SCAN+rVV10's orbitals, which they then hold still. Their energies and forces, of which VASP can warn, aren't used. HSE06's exact exchange is on VASP's coarser grid (PRECFOCK = Fast), which by an estimate puts about 1% of such cases off by 0.02 to 0.05 eV, or over 10% of a small value.", "search": "Paths were searched with the potential PET-MAD (PET-MAD-S 1.6, learned from r²SCAN without spin), with D3(BJ) added. From 1 choice of reacting atoms it relaxed 155 poses with the bonds half made, tried to climb from 5 of them to saddles, and drove the bonds from 16 other starts, and found 21 paths, repeats included. 3 of the lowest paths were then tried in DFT. The record gives one that runs downhill from the gas if there is one, and otherwise the lowest, preferring those without side reactions. Each saddle has a negative curvature in DFT, and was followed down on both sides. A lower path, or another reaction altogether, may exist. Any barrier between the gas and the path's start wasn't searched for in DFT. Beside those counts, a second search from 24 new starts, with another learned potential, offered DFT two further paths. The path that is given came from it. The lowest product was also sought by a second search, from new starts. Adsorbed forms were then sought again, by 114 relaxations on PET-MAD, this time also keeping those in which a proton passes to a base. Some began on the nearby NH₂ groups, which was only tried for hydrogen halides. DFT relaxed 1 of the new forms, which gave the adsorbed complex.", "clusters": "A value “on a cluster” is the slab's in HSE06-D3(BJ), plus the named method's less HSE06-D3(BJ)'s on H9F2N3Si2, which is cut from each structure around the reacting atoms, with H on its 7 cut bonds. A gas is its own cluster. Those runs are PySCF's, all-electron and scalar-relativistic (X2C), with density fitting and no counterpoise correction. The functionals are in x2c-TZVPPall with added diffuse functions, and the VV10 and rVV10 terms are evaluated on densities that were converged without them. CCSD(T) is on restricted Hartree–Fock orbitals in x2c-TZVPPall, with a frozen core, and without the empty natural orbitals that MP2 and HSE06 hardly fill. MP2 adds those orbitals and the step to x2c-QZVPPall with diffuse functions, without extrapolating. Whatever the cluster leaves out, such as most of a molecule's binding by dispersion, stays the hybrid's. As a test of the cut, the change from r²SCAN+rVV10 to HSE06-D3(BJ) in the barrier differs by 0.02 eV between cluster and slab, or 2% of that value. In six steps of deposition, ωB97M-V's values on a cluster lay a mean 0.07 eV (6%) from its values on the whole slab in our DFT code, mostly binding more, and 0.19 eV (25%) for one adsorption.", "zero_point_terms": "They are harmonic, from the vibrations of 9 atoms at and around the reacting bonds, with all the others held. DFT's are from central differences of 0.03 Å, which soften the turning of an X–H, so that a free H₂'s or HF's reads up to about 200i cm⁻¹. "}, "known_errors": ["Where 17 saddles from the same search were set against experiments, mostly for small molecules on silicon and metals, r²SCAN+rVV10's energy from the gas was off by 0.38 eV on average (70% of their mean size), and too low in 16. Against seven measured activation energies of eliminations from silanes, halodisilanes and germanes in the gas, r²SCAN+rVV10 with zero-point terms was off by 0.18 eV on average (8%), and missed our mark on the changes between like reactions (0.28 eV off, or about 100% of their mean size). On those molecules ωB97M-V (7%) and CCSD(T) (5%) met our marks. The highest step of one atom's removal didn't predict the measured activation energies of eight whole etches of Si and SiO₂, and missed our mark. Three of those, all by halogens or their atoms, had a stage for which no path to a stable product was found, and the other five were off by 0.8 eV on average (about 80%). These checks, and any counts of repeated searches, are from calculations in our DFT code, another code. The quickest 26 of 28 steps that were searched afresh in both codes had the same sort of outcome, though in one a search found only a part of the path. Their r²SCAN+rVV10 barriers and other energies differed by a mean 0.018 eV (under 2%), and by at most 0.05 eV but for two reaction energies (0.13 and 0.28 eV), whose searches probably found different products. The other 2 weren't compared.", "In a random 44 steps with a whole barrier, a harder search from another seed moved that by a mean 0.04 eV (3%), and lowered no highest saddle by over 0.05 eV, but in two it found only a barrier 0.3 or 0.5 eV (5 or 48%) higher. Of eight with a partial or stray path, it lowered one by 1.05 eV (75% of those barriers' mean). Of 11 with no barrier, it gave a saddle in one. ", "Energies are electronic ones, extrapolated to no smearing, with no zero-point, thermal or entropy terms and no spin–orbit coupling. They hold for this slab and coverage, and the slab's size wasn't varied for this case.", "A lower adsorbed form may still lie nearby. "], "doubts": ["The crystal's own narrow channels run straight through the slab, to its held back.", "Some of these results are doubtful; see the notes after them."], "reacting_bonds": {"mechanism_searched": "The reacting Si atom gains F, and its N gains H. The learned potential found no product in which those two stay apart, so they may keep a dative bond (···).", "site_and_mechanism": "directly", "bonds_to_form": ["Si85–F158", "N99–H159"], "bonds_to_break": ["F158–H159"], "bonds_free_to_break_or_stay": ["Si85–N99"]}, "outcome": "One saddle was found on the path.", "values": [{"quantity": "barrier", "definition": "The energy of the saddle less that of the adsorbed complex. The path itself starts 0.55 eV above the latter, and no barrier between those two was calculated.", "eV": {"r²SCAN+rVV10": 1.24, "CCSD(T) on a cluster": 1.49, "HSE06-D3(BJ)": 1.37, "rev-vdW-DF2": 1.24, "RPBE": 1.52, "ωB97M-V on a cluster": 1.37}, "agreement": "The slab's 3 methods with dispersion span 0.13 eV, or 10% of r²SCAN+rVV10's value.", "zero_point_term_to_add_eV": {"r²SCAN+rVV10": 0.05}}, {"quantity": "saddle's energy from the gas", "definition": "The energy of the saddle less that of the reactants apart. It's negative where the saddle lies below the gas's level.", "eV": {"r²SCAN+rVV10": 0.42, "CCSD(T) on a cluster": 0.73, "HSE06-D3(BJ)": 0.61, "rev-vdW-DF2": 0.46, "RPBE": 1.01, "ωB97M-V on a cluster": 0.59}, "agreement": "The slab's 3 methods with dispersion agree on the sign, and span 0.19 eV, or 45% of r²SCAN+rVV10's value. RPBE, without dispersion, has the same sign as r²SCAN+rVV10.", "zero_point_term_to_add_eV": {"r²SCAN+rVV10": 0.1}}, {"quantity": "reverse barrier", "definition": "The energy of the saddle less that of the path's end.", "eV": {"r²SCAN+rVV10": 0.4, "CCSD(T) on a cluster": 0.5, "HSE06-D3(BJ)": 0.42, "rev-vdW-DF2": 0.35, "RPBE": 0.39, "ωB97M-V on a cluster": 0.44}, "agreement": "The slab's 3 methods with dispersion span 0.07 eV, or 18% of r²SCAN+rVV10's value.", "zero_point_term_to_add_eV": {"r²SCAN+rVV10": -0.05}}, {"quantity": "adsorption energy", "definition": "The energy of the adsorbed complex less that of the reactants apart. It's negative where the gas binds, before it reacts. Only places near the reacting sites were searched.", "eV": {"r²SCAN+rVV10": -0.82, "CCSD(T) on a cluster": -0.76, "HSE06-D3(BJ)": -0.76, "rev-vdW-DF2": -0.78, "RPBE": -0.51, "ωB97M-V on a cluster": -0.78}, "agreement": "The slab's 3 methods with dispersion agree on the sign, and span 0.06 eV, or 7% of r²SCAN+rVV10's value. RPBE, without dispersion, has the same sign as r²SCAN+rVV10.", "zero_point_term_to_add_eV": {"r²SCAN+rVV10": 0.05}}, {"quantity": "reaction energy", "definition": "The energy of the path's end less that of the reactants apart. It's negative where the step releases energy. The product is the minimum in which this path ends, and may not be the lowest.", "eV": {"r²SCAN+rVV10": 0.02, "CCSD(T) on a cluster": 0.23, "HSE06-D3(BJ)": 0.19, "rev-vdW-DF2": 0.11, "RPBE": 0.63, "ωB97M-V on a cluster": 0.15}, "agreement": "The slab's 3 methods with dispersion agree on the sign, and span 0.17 eV.", "zero_point_term_to_add_eV": {"r²SCAN+rVV10": 0.14}}, {"quantity": "reaction energy to the lowest product found", "definition": "The same equation's energy, to the lowest product of a separate search over sites and conformers, which a learned potential proposed and DFT relaxed. No path to that product was calculated. This case's series take this value. Its route or site: directly. In it Si85 is bonded to F157, F158, N94, N79 and N99; N99 is bonded to H132, H159, Si72 and Si85; F158 is bonded to Si85; H159 is bonded to N99.", "eV": {"r²SCAN+rVV10": -0.09, "HSE06-D3(BJ)": 0.07, "rev-vdW-DF2": 0.01, "RPBE": 0.47}, "agreement": "The slab's 3 methods with dispersion disagree on the sign, and span 0.16 eV. RPBE, without dispersion, has the opposite sign to r²SCAN+rVV10."}], "rate_constants": {"about": "log₁₀ of rates in s⁻¹ over one saddle at one site, by harmonic transition-state theory. Each takes its method's energies, and r²SCAN+rVV10's quantum vibrations of the atoms that the zero-point terms cover, with those under 50 cm⁻¹ raised to that. The spread is that of the methods with dispersion. It isn't the whole error, since tunnelling, other paths, anharmonic motion and the other atoms' entropy are left out. None is given where a barrier is too low for the theory, or from a molecule that the method binds by under 3kT. They haven't been checked against measurements, and aren't rates of growth or etching.", "tables": [{"of": "From the gas over the saddle. It's for a free site and an ideal gas at 1 Torr, and holds while adsorbed molecules mostly desorb again. None is given where they would mostly fill the site.", "rates": [{"celsius": 250, "log10_per_second": {"r²SCAN+rVV10": -2.3, "CCSD(T) on a cluster": -5.4, "HSE06-D3(BJ)": -4.2, "rev-vdW-DF2": -2.8, "RPBE": -8.1, "ωB97M-V on a cluster": -4.0}, "spread_in_decades": 3.1}, {"celsius": 600, "log10_per_second": {"r²SCAN+rVV10": -0.4, "CCSD(T) on a cluster": -2.3, "HSE06-D3(BJ)": -1.6, "rev-vdW-DF2": -0.7, "RPBE": -3.9, "ωB97M-V on a cluster": -1.5}, "spread_in_decades": 1.9}]}, {"of": "From the adsorbed complex over the saddle. The molecule can desorb instead, so this doesn't rank gases by how readily they react.", "rates": [{"celsius": 25, "log10_per_second": {"r²SCAN+rVV10": -9.5, "CCSD(T) on a cluster": -13.7, "HSE06-D3(BJ)": -11.7, "rev-vdW-DF2": -9.5, "RPBE": -14.3, "ωB97M-V on a cluster": -11.7}, "spread_in_decades": 4.2}, {"celsius": 250, "log10_per_second": {"r²SCAN+rVV10": -0.1, "CCSD(T) on a cluster": -2.5, "HSE06-D3(BJ)": -1.4, "rev-vdW-DF2": -0.1, "RPBE": -2.8, "ωB97M-V on a cluster": -1.4}, "spread_in_decades": 2.4}, {"celsius": 600, "log10_per_second": {"r²SCAN+rVV10": 4.9, "CCSD(T) on a cluster": 3.4, "HSE06-D3(BJ)": 4.1, "rev-vdW-DF2": 4.9, "RPBE": 3.2, "ωB97M-V on a cluster": 4.1}, "spread_in_decades": 1.5}]}, {"of": "Backwards from the path's end over the saddle.", "rates": [{"celsius": 25, "log10_per_second": {"r²SCAN+rVV10": 6.8, "CCSD(T) on a cluster": 5.1, "HSE06-D3(BJ)": 6.5, "rev-vdW-DF2": 7.6, "RPBE": 7.1, "ωB97M-V on a cluster": 6.2}, "spread_in_decades": 2.5}, {"celsius": 250, "log10_per_second": {"r²SCAN+rVV10": 9.6, "CCSD(T) on a cluster": 8.6, "HSE06-D3(BJ)": 9.3, "rev-vdW-DF2": 10.0, "RPBE": 9.7, "ωB97M-V on a cluster": 9.2}, "spread_in_decades": 1.4}, {"celsius": 600, "log10_per_second": {"r²SCAN+rVV10": 11.0, "CCSD(T) on a cluster": 10.4, "HSE06-D3(BJ)": 10.9, "rev-vdW-DF2": 11.3, "RPBE": 11.1, "ωB97M-V on a cluster": 10.8}, "spread_in_decades": 0.9}]}]}, "states": {"about": "All of these are r²SCAN+rVV10's, unless a key names another method. An atom's number is its place in the cell, and a bonded neighbour is any atom within about 1.3 times the sum of the covalent radii, which at a saddle can be a mere contact. Energies count from the surface before the step, with any arriving gas far away. An imaginary wavenumber is from DFT's curvature along a direction that the optimiser's model gave, so its size is roughly a lower limit. Stiff vibrations are the harmonic ones above 1300 cm⁻¹, of the atoms around the reacting bonds alone. A slab's gap and edges are those of the whole thin slab at its k-points, surface states and underside included, so they aren't the material's own. Where a molecule has no bound empty level, its LUMO is a state of its box. The dipole is the whole cell's, and is positive where its positive end is on top. Bader's charges are from VASP's smooth valence density, in basins that critic2 found, and in tests lay up to 0.23 e from those of our DFT code (about 6% of Si's, and 10% of H's). ", "in_order": [{"state": "the surface before the step", "is": "a minimum", "lengths_Å": {"Si85–N99": 1.72}, "stiff_vibrations_per_cm": [3371], "bonded_neighbours_Å": {"Si85": "F157 1.61, N99 1.72, N79 1.73, N94 1.74", "N99": "H132 1.02, Si85 1.72, Si72 1.74"}, "bader_charges_e": {"Si85": 3.12, "N99": -2.0}, "gap_eV": {"r²SCAN+rVV10": 3.98, "HSE06-D3(BJ)": 4.41}, "band_edges_from_the_vacuum_eV": {"r²SCAN+rVV10": {"highest_filled": -4.52, "lowest_empty": -0.54}, "HSE06-D3(BJ)": {"highest_filled": -5.15, "lowest_empty": -0.74}}, "dipole_e_Å": 0.66, "angles_deg": {"Si85–N99–Si72": 129}}, {"state": "the arriving gas", "is": "a molecule of HF", "lengths_Å": {"F158–H159": 0.92}, "stiff_vibrations_per_cm": [4055], "bonded_neighbours_Å": {"F158": "H159 0.92", "H159": "F158 0.92"}, "bader_charges_e": {"F158": -0.77, "H159": 0.77}, "homo_lumo_gap_eV": {"r²SCAN+rVV10": 9.72, "HSE06-D3(BJ)": 10.73}}, {"state": "the adsorbed complex", "is": "a minimum off the path, the lowest that was found with the gas whole, which may lie at another site", "energy_eV": -0.82, "lengths_Å": {"F158–H159": 1.04, "H159–N150": 1.43, "F158–H131": 1.93}, "stiff_vibrations_per_cm": [1931, 3364], "bonded_neighbours_Å": {"H131": "N98 1.02", "N150": "H153 1.02, H156 1.03, Si93 1.77", "F158": "H159 1.04", "H159": "F158 1.04"}, "bader_charges_e": {"H131": 0.49, "N150": -1.61, "F158": -0.81, "H159": 0.68, "sum over the atoms from the gas": -0.13}, "gap_eV": {"r²SCAN+rVV10": 4.21, "HSE06-D3(BJ)": 4.72}, "dipole_e_Å": 0.31}, {"state": "the path's start", "is": "a minimum", "energy_eV": -0.27, "lengths_Å": {"Si85–F158": 3.14, "N99–H159": 1.68, "F158–H159": 0.98, "Si85–N99": 1.76}}, {"state": "the saddle", "is": "a saddle", "energy_eV": 0.42, "lengths_Å": {"Si85–F158": 2.27, "N99–H159": 1.04, "F158–H159": 1.6, "Si85–N99": 1.86}, "angles_deg": {"H159–F158–Si85": 67, "N99–Si85–F158": 69, "F158–H159–N99": 126, "Si85–N99–H159": 95}, "imaginary_wavenumber_per_cm": 254, "stiff_vibrations_per_cm": [1534, 3071, 3098], "bonded_neighbours_Å": {"Si85": "F157 1.61, F158 2.27, N79 1.73, N94 1.77, N99 1.86", "N99": "H132 1.04, H159 1.04, Si72 1.83, Si85 1.86", "F158": "Si85 2.27", "H159": "N99 1.04"}, "bader_charges_e": {"Si85": 3.11, "N99": -1.86, "F158": -0.83, "H159": 0.56, "sum over the atoms from the gas": -0.27}, "gap_eV": {"r²SCAN+rVV10": 4.18, "HSE06-D3(BJ)": 4.65}, "dipole_e_Å": 0.37}, {"state": "the path's end", "is": "a minimum", "energy_eV": 0.02, "lengths_Å": {"Si85–F158": 1.71, "N99–H159": 1.03, "F158–H159": 1.99, "Si85–N99": 1.96}, "stiff_vibrations_per_cm": [1625, 3157, 3272], "bonded_neighbours_Å": {"Si85": "F157 1.68, F158 1.71, N79 1.77, N94 1.83, N99 1.96", "N99": "H159 1.03, H132 1.03, Si72 1.80, Si85 1.96", "F158": "Si85 1.71", "H159": "N99 1.03"}, "bader_charges_e": {"Si85": 3.15, "N99": -1.78, "F158": -0.86, "H159": 0.49, "sum over the atoms from the gas": -0.37}, "gap_eV": {"r²SCAN+rVV10": 4.02, "HSE06-D3(BJ)": 4.53}, "dipole_e_Å": 0.51}]}, "structures": {"about": "Positions in Å of the reacting groups and the atoms that hold them, with the vacuum along +z. The minima and saddles are r²SCAN+rVV10's. The slab is periodic in its plane, so two bonded atoms may be printed a cell apart.", "the path's start": "Si72 -1.23 2.48 11.55; N79 2.08 1.45 11.48; Si85 1.67 2.40 12.86; N94 2.29 3.99 13.03; N99 -0.09 2.42 12.93; H132 -0.40 3.12 13.61; F157 2.23 1.60 14.14; F158 0.02 0.36 14.59; H159 -0.06 1.06 13.90", "the saddle": "Si72 -1.29 2.53 11.48; N79 2.04 1.41 11.54; Si85 1.64 2.27 12.99; N94 2.25 3.93 13.02; N99 -0.18 2.65 12.93; H132 -0.38 3.53 13.45; F157 2.48 1.73 14.25; F158 0.44 0.58 13.90; H159 -0.46 1.85 13.55", "the path's end": "Si72 -1.30 2.55 11.46; N79 2.02 1.40 11.56; Si85 1.61 2.14 13.11; N94 2.22 3.87 13.08; N99 -0.25 2.71 12.91; H132 -0.38 3.66 13.29; F157 2.82 1.71 14.19; F158 0.77 0.92 13.95; H159 -0.75 2.15 13.61"}, "notes_on_the_results": {"doubts": ["The path's start lies 0.55 eV above the adsorbed complex. No path up to it was converged, so a higher saddle may lie there."]}, "run_times": ["search for the lowest product with the learned potential PET-MAD and D3(BJ), 2 runs (159 atoms): 604 to 878 s each on 16 vCPUs (AMD EPYC).", "search for the step's paths with the learned potential PET-MAD and D3(BJ) (159 atoms): 2,424 s on 16 vCPUs (AMD EPYC).", "starts for a second search with the learned potential PET-MAD and D3(BJ) (159 atoms): 423 s on 8 vCPUs (AMD EPYC).", "searches for saddles and their ends with a learned potential, and not DFT (159 atoms): 30 s on one shared H100.", "single points on a second search's paths with the learned potential PET-MAD and D3(BJ) (159 atoms): 178 s on 4 vCPUs (AMD EPYC).", "first guesses at the step's saddles with the learned potential PET-MAD and D3(BJ) (159 atoms): 781 s on 16 vCPUs (AMD EPYC).", "relaxations with a learned potential, and not DFT (159 atoms): 25 s on one shared H100.", "checks of the proposed structures with the learned potential PET-MAD and D3(BJ) (159 atoms): 31 s on 8 vCPUs (AMD EPYC).", "search for adsorbed complexes with the learned potential PET-MAD and D3(BJ) (159 atoms): 1,000 s on 16 vCPUs (AMD EPYC).", "single points of a molecule or a capped cluster in HSE06-D3(BJ), ωB97M-V, r²SCAN+rVV10, in a triple-zeta basis, in PySCF, 5 runs (2 to 16 atoms): 10 to 104 s each on 8 vCPUs (AMD EPYC, Intel Xeon).", "CCSD(T) of a molecule or a capped cluster in a triple-zeta basis, with MP2 in a quadruple-zeta one, in PySCF, 2 runs (2 to 14 atoms): 10 to 153 s each on 8 vCPUs (AMD EPYC).", "CCSD(T) of a molecule or a capped cluster in a triple-zeta basis, with MP2 in a quadruple-zeta one, in PySCF, 3 runs (16 atoms): 153 to 467 s each on 16 vCPUs (AMD EPYC)."]}